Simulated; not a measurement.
{"formula": "Ag5Ga4", "space_group": "I4/mmm", "property": "relaxed structure and formation energy", "method": {"name": "r²SCAN", "program": "dft", "known_error": "On alloys and other crystals with few anions or none in our tests, it missed measured formation enthalpies by 0.05 eV per atom and volumes by 1.5% on average. Its competing phases and elements may have used any of our builds. Put on one zero, their energies agreed within 0.13 meV per atom in nine of ten, but about one magnetic run in fifty ended in another state."}, "notes": ["A learned potential took the relaxation's first steps, and DFT finished it. No distortion of lower symmetry was looked for, except any that an order of spins or orbitals brings, so the crystal may be unstable against one.", "The hull is built from a list of measured and predicted phases of these elements, in the same method. Most of those were relaxed by a learned potential and then loosely by DFT, which in a few left the potential's cell as it was.", "In our tests the cohesive energies of 22 transition metals missed by 0.4 eV per atom on average, and a compound carries its elements' errors in proportion.", "The states at the Fermi level are averaged over about 0.1 eV.", "A label such as Ag1 counts that element's sites, in the structure's order.", "The formation energy is relative to fcc Ag and α-Ga."], "values": {"formation_energy_eV_per_atom": 0.091, "energy_above_hull_meV_per_atom": 101, "cohesive_energy_eV_per_atom": 2.77, "band_gap_eV": 0.0, "states_at_fermi_level_per_eV_per_atom": 0.32, "unenhanced_sommerfeld_coefficient_mJ_per_K2_per_mol_of_atoms": 0.75, "density_g_per_cm3": 8.7, "volume_Å3_per_atom": 17.35, "magnetic_order": "none", "dimensions_of_bonding": 3, "is_polar": false, "nearest_neighbours_Å": {"Ag–Ag": 2.82, "Ag–Ga": 2.82}, "neighbours": {"Ag1": "10 Ag (8 at 2.82 and 2 at 3.04 Å)", "Ag2": "6 Ag (2 at 2.82, 2 at 2.86 and 2 at 3.04 Å) and 4 Ga at 2.82 Å", "Ga": "4 Ag at 2.82 Å and 6 Ga (4 at 2.86 and 2 at 3.04 Å)"}, "lowest_mixture_of_other_formulas": [{"formula": "Ag3Ga", "space_group": "R3", "share_of_atoms": 0.741, "formation_energy_eV_per_atom": -0.014, "structure_is_by_analogy": true}, {"formula": "Ga", "share_of_atoms": 0.259}], "energy_above_that_mixture_meV_per_atom": 101}, "structure": {"cell": {"a": 10.14, "c": 3.038}, "sites": [["Ag", "2a", 0, 0, 0], ["Ag", "8h", 0.3343, 0.3343, 0], ["Ga", "8i", 0.3313, 0, 0]], "relaxed_in": "r²SCAN", "before_relaxation": {"source": "a calculated one from the Alexandria database", "space_group": "I4/mmm", "cell": {"a": 10.543, "c": 2.94}, "sites": [["Ag", "2a", 0, 0, 0], ["Ag", "8h", 0.3334, 0.3334, 0], ["Ga", "8i", 0.3303, 0, 0]]}}, "notes_on_the_results": {"notes": ["Another structure of this formula, one from Alexandria in space group C2/m, lies 39 meV per atom below the crystal. That structure has a formation energy of 0.052 eV per atom and 17.1 Å³ per atom, and is listed with 9 atoms in its primitive cell. On its own mesh of k-points, that structure's gap is zero in r²SCAN.", "No lower state came from starting with parallel spins."]}, "run_times": {"relaxation_and_ground_state": ["The learned potential PET-MAD, first guess at the structure, which DFT may not use (9 atoms): 10 s on 4 vCPUs (AMD EPYC).", "r²SCAN single point, 5 runs (9 atoms): from 14 s (375 k-points, light settings) to 37 s (648 k-points) on 4 vCPUs (Intel Xeon), summing to 2.1 min.", "r²SCAN relaxation, 2 runs (9 atoms): 16 s (648 k-points, 6 steps) and 18 s (375 k-points, 9 steps) on 16 vCPUs (Intel Xeon).", "r²SCAN single point with band energies (9 atoms, 375 k-points, bands at 159 k-points): 13 s on 16 vCPUs (Intel Xeon).", "Together these used 22 vCPU-minutes."]}}